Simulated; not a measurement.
{"formula": "BaP5", "space_group": "P2_1/m", "property": "optical response and colour of a metal", "method": {"name": "r²SCAN+rVV10", "program": "dft", "known_error": "In our tests on 21 metals, its reflectance near 633 nm missed the measured one by 4 percentage points in the median, but by 19 to 28 in copper, TiN and AuAl₂, and in an earlier test by 38 in VN."}, "notes": ["The spectrum is that of independent particles, without local fields or spin–orbit coupling. The free electrons' damping isn't calculated, but taken as 0.1 eV. The transitions between bands are smeared by 0.1 eV, and their lifetimes, which would smooth peaks and dips, are left out.", "A reflectance is a flat surface's at normal incidence, and the colour is that of its mirror reflection in daylight. They and ε are means over polarisations. The film is free-standing and has that mean ε, and the sunlight is AM1.5G. The sphere is far smaller than the wavelength, and a value for a range is a mean over photon energy.", "The lowest plasmon is taken as the first energy at which ε₁ rises through zero with an ε₂ under 2, or under 5 if that zero is sharp. The strongest peak of energy loss can lie far higher. Over 8 eV ε₁ often grazes zero, so the plasmon can be many eV wide, and another zero could have counted. Its energy hasn't been tested against measurement."], "values": {"unscreened_plasma_energy_of_free_electrons_eV": 1.9, "least_unscreened_plasma_energy_over_polarisations_eV": 0.93, "polarisation_of_plasmon_and_onset": "in the direction in which the crystal conducts best", "lowest_plasmon_eV": 14.23, "interband_onset_eV": null, "reflectance_percent": {"450 nm": 31, "550 nm": 29, "633 nm": 27, "650 nm": 27}, "permittivity_at_633_nm": {"ε1": 9.2, "ε2": 3.6}, "interband_ε2": {"0.5 eV": 6.0, "0.75 eV": 5.1, "1 eV": 1.6, "1.25 eV": 1.1, "1.5 eV": 2.9, "2 eV": 3.6, "3 eV": 6.0, "5 eV": 10}, "colour_CIELAB": {"L*": 61, "a*": -2, "b*": -3, "C*": 4}, "sunlight_absorbed_by_an_opaque_piece_percent": 72, "daylight_through_a_10_nm_film_percent": 57, "width_of_hyperbolic_range_eV": 0.23, "absorption_of_a_small_sphere_in_water_um2_per_um3": {"400 to 700 nm": 7.2, "700 to 1350 nm": 3.3}, "mean_interband_ε2_from_800_to_2500_nm": 3.1}, "structure": {"cell": {"a": 5.315, "b": 9.767, "c": 5.808, "beta": 105.8}, "sites": [["Ba", "2e", 0.066, 0.25, 0.3867], ["P", "2e", 0.3207, 0.25, 0.947], ["P", "4f", 0.3359, 0.5575, 0.4001], ["P", "4f", 0.3868, 0.5896, 0.0365]], "relaxed_in": "r²SCAN+rVV10", "starting_structure": "a calculated one from the Alexandria database"}, "ground_state": {"method": "r²SCAN+rVV10", "program": "dft", "energy_above_hull_meV_per_atom": 82, "magnetic_order": "none"}, "notes_on_the_results": {"notes": ["The free electrons' plasma energy is 1.90 eV (2.7 along b, 1.6 at 6° from a and 0.9 nearly perpendicular to the ab plane). The plasmon is given for light polarised in the direction in which the crystal conducts best. That polarisation's ε₁ first rises through zero at 1.00 eV, but with an ε₂ of 4.0 that is too damped to count as a plasmon. With such a loss a zero counts only if its width is under a fifth of its energy, and this one's width is 0.32 eV. The lowest zero that is sharp, or has little loss, is the plasmon at 14.23 eV.", "Up to 8 eV, the mean ε₂ of the transitions between bands has local peaks of 5.9 at 0.6 eV and 11 at 5.2 eV. For light polarised in the direction in which the crystal conducts best, the ε₂ of the transitions between bands is already over 1 at 0.3 eV, the lowest energy that is looked at, so no onset is given. A clear window, in which it stays under 1 just above the plasmon, is looked for only where the plasmon lies under 5 eV.", "At 633 nm, by axis, ε is 6.4 + 3.3i along b, 8.2 + 3.3i perpendicular to the bc plane and 13 + 4.1i along c. Depending on the polarisation, the reflectance runs from 22 to 33%, a contrast of 11 points.", "Between 0.5 and 5 eV, a small sphere of it in water absorbs with its most prominent peak at 0.94 eV, where its cross-section for each volume is 6.9 μm² per μm³ and ε is −1.4 + 5.3i for the polarisation that absorbs most. By 5 eV that cross-section has risen further, to 28. The sphere's plasmon needs ε₁ near −3.5 and a small ε₂.", "From 0.3 eV, the lowest energy that is looked at, to 0.53 eV the crystal is hyperbolic: ε₁ is negative for one polarisation and positive for another, and in both larger in size than ε₂. The loss matters least at 0.35 eV, where ε is −38 + 23i along b and 8.0 + 4.6i at 6° from c. Its upper end is set by the negative ε₁, and just beyond it ε is −13 + 13i along b."]}, "run_times": {"this_property": ["r²SCAN+rVV10 single point with independent-particle optics (12 atoms, 224 k-points, 127 bands, k·p interpolation between the k-points): 42 s on 16 vCPUs (AMD EPYC)."]}}